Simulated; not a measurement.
{"formula": "Ba2NdSbO6", "space_group": "R-3", "property": "point defect", "of": {"defect": "Zr on Nd's site"}, "method": {"name": "HSE06 supercell at one k-point, with the atoms held where r²SCAN left them after a search in PBEsol, and corrected for its size", "program": "VASP 6.6.1, with our DFT code for the band gap and the permittivities, and pydefect 0.10.1 for the correction"}, "notes": ["Charges from +1 to −3 were calculated, in a supercell of 60 atoms whose images lie 10.5 Å apart. There, at one mean-value k-point, away from Γ, VASP relaxed 17 defect structures with PBEsol, and then, with r²SCAN, the best at each charge that the defect held. A relaxation stops, often at its first step in the second functional, once it is predicted to gain under 4 meV more in the first or 8 meV in the second, and that gain is counted. One that runs out of steps may have up to 50 meV left. The size correction (after Kumagai and Oba) uses a static permittivity of 21 to 26 by axis.", "Where Zr has a partly filled d or f shell, its levels are less sure, since its structures and spins come from semilocal functionals, and a hybrid too can misplace such a shell.", "Each charge's spin was chosen at a k-point that splits degenerate levels, and in PBEsol unless another came close there, so a higher one may be the true one. Only the nearest neighbours are listed, so longer bonds may be left out.", "The remaining notes are on the crystal's structure and ground state.", "Nd is calculated as trivalent, with its 4f electrons held in the core, so their moment and levels are left out. Its PAW file is pslibrary's, regenerated with an added f projector that was set by agreement with VASP.", "The gap in r²SCAN is usually too narrow, but the 4f levels that are left out, above all Pr's and Tb's, can really lie inside a wide gap, and make the real one narrower still.", "The ground state's values with spin–orbit coupling are our DFT code's without it, plus the changes that VASP finds in r²SCAN, since our DFT code can't add it with our PAW files that hold 4f electrons in the core."], "caution": "Some of these results are doubtful; see the notes after them.", "structure": {"cell": {"a": 6.087, "c": 14.798}, "sites": [["Ba", "6c", 0, 0, 0.251], ["Nd", "3a", 0, 0, 0], ["Sb", "3b", 0, 0, 0.5], ["O", "18f", 0.0273, 0.4727, 0.2443]], "relaxed_in": "r²SCAN", "starting_structure": "a calculated one from the Materials Project"}, "values": {"host_band_gap_eV": 5.73, "stable_charges": [1, -1, -3], "transition_levels": [{"charges": "+1/-1", "above_valence_band_eV": 4.34, "below_conduction_band_eV": 1.39}, {"charges": "-1/-3", "above_valence_band_eV": 4.37, "below_conduction_band_eV": 1.36}]}, "ground_state": {"method": "r²SCAN", "program": "our DFT code", "energy_above_hull_meV_per_atom": 0, "magnetic_order_without_4f_moments": "none"}, "notes_on_the_results": {"notes": ["VASP then ran HSE06 on five of the defect's structures and on the perfect cell, with the atoms held. Those are the states that were stable in r²SCAN or might become so, with any other spin that lay lowest in PBEsol but that neither of the two could hold, and the hybrid hasn't tested any other charge. The valence-band top is the perfect cell's highest level, moved by r²SCAN's step from its k-point to the true top, and the gap of 5.7 eV is HSE06's by our DFT code. These values leave out spin–orbit coupling, which hardly changes the ground state's gap. The 4f electrons of Nd are held in the core, so any band edge, level or trapping that they would bring is left out.", "As the Fermi level rises through the gap, the defect's charge goes from +1 to −1, then −3. (+1/−1) lies 4.34 eV above the valence-band top and 1.39 eV below the conduction-band bottom. It takes more than one electron at once (negative U), and there the charge 0 lies 0.52 eV higher. (−1/−3) lies 4.37 eV above the valence-band top and 1.36 eV below the conduction-band bottom. It takes more than one electron at once (negative U), and there the charge −2 lies 0.57 eV higher.", "Counting from the valence-band top, the study from r²SCAN's energies, in the same gap, has (+1/0) at 4.37 eV; (0/−3) at 4.53 eV. That study's energy at a charge of 0 isn't plain r²SCAN's, whose self-interaction tends to spread a carrier. The trapped electron's energy is taken from its orbital, as calculated in the same structure without that carrier. Not all of that study's levels are settled.", "At a charge of +1, it has 6 O at 2.15 Å, where Nd had 6 O at 2.33 Å. At a charge of −1, it has 6 O at 1.91 to 2.18 Å, where Nd had 6 O at 2.33 Å. At a charge of −3, it has 6 O at 1.94 to 2.23 Å, where Nd had 6 O at 2.33 Å, and 4 O atoms have moved 0.6 to 0.7 Å off their sites.", "At a charge of −1, HSE06 leaves a force of 0.8 eV/Å, net of any in the perfect cell, on an atom, so that state might gain up to some tenths of an eV by relaxing. With self-interaction taken out, the study in r²SCAN traps an electron 1.36 eV from the conduction-band bottom, at a charge of 0. Methods can differ by half an eV or more on such a carrier, even on one structure.", "HSE06 often makes so wide a gap too narrow, by a few tenths of an eV or, in the widest, by over 2 eV, so levels may lie further from one edge or both than is given, and one just inside the true gap may be missed."], "on_the_method": {"known_error": "Twenty donors' levels were 0.13 eV from measured ones on average, but the eight deeper than 0.1 eV were 0.3 off and the worst 1.2."}}, "run_times": {"this_property": ["Our DFT code, r²SCAN single point (10 atoms, 4×4×4 k-mesh): 4 s on 4 vCPUs (AMD EPYC).", "Our DFT code, HSE06 single point with band energies (10 atoms, 3×3×3 k-mesh, bands at 1 k-point): 17 s on 16 vCPUs (Intel Xeon).", "Our DFT code, r²SCAN single point with band energies (10 atoms, 5×5×5 k-mesh, bands at 4 k-points): 8 s on 4 vCPUs (Intel Xeon).", "Our DFT code, r²SCAN DFPT Γ-point phonons, permittivity and Born charges with their ground state (10 atoms, 4×4×4 k-mesh, 4×4×4 k-mesh for the field's response in a reduced basis, 8×8×8 k-mesh for the sum of the electric susceptibility): 2.8 min on 16 vCPUs (AMD EPYC).", "pydefect, finite-size charge corrections, 26 runs: 1 to 3 s each on 4 vCPUs (AMD EPYC), summing to 54 s.", "Its runs, timed or not, include those on the perfect crystal, and the semilocal search for the defect's structures."]}}